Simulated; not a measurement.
{"formula": "Sr3Pd2Al4", "space_group": "C2/m", "property": "relaxed structure and formation energy", "method": {"name": "r²SCAN", "program": "dft", "known_error": "On alloys and other crystals with few anions or none in our tests, it missed measured formation enthalpies by 0.05 eV per atom and volumes by 1.5% on average. Its competing phases and elements may have used any of our builds. Put on one zero, their energies agreed within 0.13 meV per atom in nine of ten, but about one magnetic run in fifty ended in another state."}, "notes": ["A learned potential took the relaxation's first steps, and DFT finished it. No distortion of lower symmetry was looked for, except any that an order of spins or orbitals brings, so the crystal may be unstable against one.", "The hull is built from a list of measured and predicted phases of these elements, in the same method. Most of those were relaxed by a learned potential and then loosely by DFT, which in a few left the potential's cell as it was.", "In our tests the cohesive energies of 22 transition metals missed by 0.4 eV per atom on average, and a compound carries its elements' errors in proportion.", "The states at the Fermi level are averaged over about 0.1 eV.", "A label such as Sr1 counts that element's sites, in the structure's order.", "The formation energy is relative to fcc Sr (ferromagnetic in r²SCAN, unlike the real metal; the moments lower that metal by about 8 meV per Sr atom), fcc Pd (ferromagnetic in r²SCAN, unlike the real metal; the moments lower that metal by about 10 meV per Pd atom) and fcc Al.", "Our list of phases has no other structure of this formula, so none was compared."], "structure": {"cell": {"a": 11.838, "b": 4.367, "c": 9.384, "beta": 108.6}, "sites": [["Sr", "2a", 0, 0, 0], ["Sr", "4i", 0.4023, 0, 0.3091], ["Pd", "4i", 0.3243, 0, 0.6924], ["Al", "4i", 0.1643, 0, 0.4329], ["Al", "4i", 0.2709, 0, 0.9327]], "relaxed_in": "r²SCAN", "before_relaxation": {"source": "a calculated one from the Alexandria database", "space_group": "C2/m", "cell": {"a": 11.807, "b": 4.366, "c": 9.48, "beta": 108.98}, "sites": [["Sr", "2a", 0, 0, 0], ["Sr", "4i", 0.3999, 0, 0.3093], ["Pd", "4i", 0.326, 0, 0.6946], ["Al", "4i", 0.1612, 0, 0.4358], ["Al", "4i", 0.2716, 0, 0.9335]]}}, "values": {"formation_energy_eV_per_atom": -0.515, "energy_above_hull_meV_per_atom": 76, "cohesive_energy_eV_per_atom": 3.62, "band_gap_eV": 0.0, "states_at_fermi_level_per_eV_per_atom": 0.55, "unenhanced_sommerfeld_coefficient_mJ_per_K2_per_mol_of_atoms": 1.3, "density_g_per_cm3": 4.22, "volume_Å3_per_atom": 25.54, "magnetic_order": "none", "dimensions_of_bonding": 3, "is_polar": false, "nearest_neighbours_Å": {"Pd–Al": 2.5, "Sr–Pd": 3.24, "Sr–Al": 3.34}, "neighbours": {"Sr1": "8 Al (4 at 3.38, 2 at 3.46 and 2 at 3.90 Å), 4 Pd at 3.69 Å and 4 Sr at 4.08 Å", "Sr2": "3 Pd (1 at 3.24 and 2 at 3.46 Å), 8 Al at 3.34 to 3.67 Å and 3 Sr (1 at 3.59 and 2 at 4.08 Å) [1 more Pd at 3.99 Å]", "Pd": "4 Al (2 at 2.50, 1 at 2.53 and 1 at 2.56 Å) and 5 Sr (1 at 3.24, 2 at 3.46 and 2 at 3.69 Å)", "Al1": "3 Pd (2 at 2.50 and 1 at 2.56 Å), 2 Al at 2.97 Å and 6 Sr at 3.37 to 3.90 Å", "Al2": "1 Pd at 2.53 Å, 2 Al at 2.65 Å and 6 Sr at 3.34 to 3.46 Å"}, "lowest_mixture_of_other_formulas": [{"formula": "SrPdAl2", "space_group": "Cmcm", "share_of_atoms": 0.889, "formation_energy_eV_per_atom": -0.665, "structure_is_by_analogy": true}, {"formula": "Sr", "share_of_atoms": 0.111}], "energy_above_that_mixture_meV_per_atom": 76}, "notes_on_the_results": {"notes": ["No moments survive from a start with parallel spins."]}, "run_times": {"relaxation_and_ground_state": ["The learned potential PET-MAD, first guess at the structure, which DFT may not use (9 atoms): 13 s on 4 vCPUs (AMD EPYC).", "r²SCAN single point, 2 runs (9 atoms): 11 s (144 k-points, light settings) and 17 s (48 k-points, spin-polarised) on 4 vCPUs (AMD EPYC).", "r²SCAN single point, 2 runs (9 atoms): 10 s (480 k-points) and 11 s (144 k-points, spin-polarised, light settings) on 16 vCPUs (AMD EPYC).", "r²SCAN relaxation, 2 runs (9 atoms): 14 s (200 k-points, 5 steps) and 19 s (480 k-points, 4 steps) on 16 vCPUs (AMD EPYC).", "r²SCAN single point with band energies (9 atoms, 240 k-points, bands at 282 k-points): 15 s on 16 vCPUs (AMD EPYC).", "Together these used 21 vCPU-minutes."]}}